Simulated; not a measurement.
{"material": "amorphous B₅₁N₃₅C₁₄ at 2.341 g/cm³", "nominal_atomic_percent": {"B": 51.0, "C": 14.0, "N": 35.0}, "how_its_cells_were_made": "Learned potentials (NEPs) cooled 6 melts of about 100 atoms (starting temperature 3900 to 4500 K) at 8.5 to 38 K/ps, at the stated density. Of several coolings of each, the amorphous one of lowest energy was annealed by the learned potential PET-MAD. The amorphous ones were 6 from NEP89. VASP, in r²SCAN+rVV10 without spin, then relaxed each glass's atoms at 0 K. Springs hindered gas molecules from forming while it was hot. The density is an input. So fast a quench leaves far more dangling bonds than a real film has, and the composition may really crystallise or unmix.", "cell": "Number 1 of 6. One cell's values scatter about the glass's.", "atoms_in_the_cell": {"B": 51, "C": 14, "N": 35}, "structure": {"method": "A learned potential's quench, last relaxed in r²SCAN+rVV10 by our DFT code.", "cubic_cell_side_angstrom": 9.503, "positions_angstrom": {"B": [[0.91, 3.95, 2.67], [5.64, 4.16, 2.93], [9.15, 0.15, 0.51], [5.89, 7.9, 1.21], [2.69, 1.84, 4.59], [3.94, 8.11, 5.4], [4.91, 6.28, 3.97], [8.58, 3.45, 0.38], [4.02, 3.92, 4.62], [7.63, 2.11, 9.22], [7.26, 8.83, 8.65], [8.95, 2.06, 3.0], [6.85, 5.19, 6.38], [8.02, 3.0, 1.88], [4.26, 0.82, 0.71], [7.86, 9.0, 2.52], [4.35, 6.06, 0.31], [8.62, 6.19, 5.04], [1.03, 1.85, 7.73], [0.78, 1.77, 1.91], [2.88, 4.11, 9.37], [2.72, 3.27, 6.69], [1.0, 8.24, 1.96], [2.06, 5.9, 1.42], [5.35, 0.55, 5.94], [8.02, 7.29, 1.01], [6.3, 2.81, 6.25], [8.68, 0.21, 7.68], [0.6, 0.8, 3.5], [0.74, 2.66, 5.17], [1.31, 7.41, 5.33], [6.34, 6.51, 8.45], [4.32, 2.17, 2.77], [5.79, 8.72, 3.79], [3.11, 5.92, 5.7], [5.44, 1.59, 8.22], [0.9, 5.54, 6.38], [7.25, 1.21, 4.54], [8.15, 3.72, 4.77], [7.48, 7.58, 6.43], [6.83, 5.3, 2.05], [2.46, 5.19, 7.12], [3.86, 9.21, 7.82], [3.33, 7.98, 1.28], [8.77, 8.64, 4.75], [4.93, 4.51, 7.8], [5.82, 2.79, 0.91], [2.03, 7.44, 8.1], [0.88, 0.34, 5.88], [0.49, 4.98, 8.35], [9.15, 5.23, 1.28]], "C": [[1.42, 2.01, 9.21], [1.3, 6.2, 7.85], [0.87, 4.23, 7.09], [8.43, 0.4, 3.75], [3.42, 4.01, 7.86], [6.63, 3.73, 1.86], [9.45, 3.34, 3.95], [8.0, 0.62, 9.07], [6.85, 7.6, 9.47], [8.99, 8.4, 1.5], [2.0, 3.07, 0.45], [0.77, 1.11, 0.57], [1.29, 1.32, 4.82], [2.78, 0.32, 2.63]], "N": [[3.46, 9.42, 1.53], [1.54, 9.32, 2.82], [2.73, 7.32, 5.5], [4.57, 7.32, 1.03], [4.09, 5.36, 4.81], [6.85, 6.46, 7.08], [4.32, 9.13, 6.38], [4.76, 1.96, 1.44], [5.68, 1.65, 6.81], [4.53, 0.63, 8.78], [0.55, 6.17, 5.14], [1.08, 2.92, 6.66], [0.9, 5.26, 2.06], [7.98, 6.02, 1.7], [5.76, 5.59, 3.03], [6.44, 8.61, 2.44], [0.54, 8.57, 5.37], [5.98, 4.12, 6.8], [2.85, 8.4, 8.31], [0.44, 0.65, 7.2], [3.18, 5.3, 0.68], [4.85, 7.72, 4.29], [7.28, 2.57, 5.17], [7.82, 5.0, 5.32], [9.12, 4.67, 9.41], [5.26, 5.6, 8.75], [7.69, 8.75, 7.24], [7.92, 7.49, 5.03], [1.6, 2.95, 1.84], [6.05, 0.39, 4.66], [3.32, 1.32, 3.38], [6.24, 2.46, 9.08], [2.06, 7.34, 1.52], [4.65, 3.35, 3.49], [3.21, 2.98, 5.35]]}}, "density": {"method": "It's an input.", "g_per_cm3": 2.34}, "pressure": {"method": "The static pressure at that density, in r²SCAN+rVV10 by our DFT code.", "known_error": "It was within 1.5 GPa of VASP's in 19 films. It depends on the quench, and isn't a prediction of a deposited film's stress.", "gpa": 1.6}, "thermal_conductivity": {"method": "Calculated by the harmonic theory of Allen and Feldman, in r²SCAN+rVV10 without spin, by our plane-wave PAW DFT code. That relaxed the cell's atoms again at its volume, to 0.003 eV/Å, and found its force constants by perturbation theory, at 500 eV and the k-point (¼, ¼, ¼). They were interpolated to 4×4×4 wavevectors, with the long-ranged forces of the Born charges. A mode's diffusivity sums its couplings to the others by the heat flux, and we gave that sum's delta function a Gaussian's standard deviation of 2.4 meV, which is four spacings of the lower half of the modes. The modes have Bose–Einstein statistics, and the structure is frozen at every temperature. Anharmonicity, the long free paths of sound waves, any electrons' heat and a film's interfaces are left out.", "known_error": "It failed its check, and can read far too low. For 17 films of silicon nitride, silicon and carbon at room temperature, it gave a median 0.7 of the measured value, and 0.4 to 1.0 for eight in ten. It told them apart no better than one constant does. Hydrogenated silicon came out at a third of the measured value, and a bulk diamond-like carbon at under a tenth. Three carbon films read 0.8 to 1.5 at room temperature, and 0.4 to 0.9 at 100 K.", "cautions": ["Some of these results are doubtful; see the notes after them."], "at_300_k_w_per_m_k": 1.81, "along_x_y_and_z_at_300_k_w_per_m_k": [1.61, 2.14, 1.69], "by_temperature_w_per_m_k": {"100 K": 0.45, "150 K": 0.806, "200 K": 1.17, "250 K": 1.52, "300 K": 1.81, "400 K": 2.27, "500 K": 2.59, "600 K": 2.81}, "notes_on_the_results": {"cautions": ["In this cell, halving or doubling the Gaussian changes the value at 100 K by 15%."]}}, "dielectric_response": {"method": "Perturbation theory in r²SCAN+rVV10 by our DFT code, on a shifted 2×2×2 mesh, with the ions' part from the harmonic modes at Γ. One soft mode can dominate that part in a cell.", "known_error": "These weren't checked against measurements, and defect levels in a quenched cell's gap can inflate them. In 16 cells the electronic constant was a median 7% above that of a method in VASP, and the static one 11%.", "electronic_dielectric_constant": 5.21, "static_dielectric_constant": 7.54, "mean_born_charges_e": {"B": 1.9, "C": -1.39, "N": -2.21}}, "run_times": ["r²SCAN+rVV10 relaxation, perturbation theory with a field and Allen–Feldman sums in our DFT code (100 atoms): 442 s on 16 vCPUs (AMD EPYC)."]}